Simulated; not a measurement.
{"formula": "NiPtIn4", "space_group": "P4/mmm", "property": "plasma frequency and Fermi velocity", "method": {"name": "r²SCAN", "program": "The DFT code and BoltzTraP2 26.3.1", "known_error": "In our tests on 28 metals, its plasma frequencies missed the measured ones by 13% in the median and were mostly too high, most of all in the magnets Fe and FeSn, at 1.7 and 2.6 times the measured."}, "notes": ["BoltzTraP2 interpolated the bands from 396 irreducible k-points. The sums over the Fermi surface are at 300 K, without spin–orbit coupling. The plasma frequency is Drude's, unscreened. All electrons are taken to have one mean free path λ, which isn't calculated. Correlations that make electrons heavier are left out."], "values": {"plasma_frequency_eV": 7.09, "rms_fermi_velocity_1e5_m_per_s": 10.1, "resistivity_times_mean_free_path_1e-16_ohm_m2": 10.1, "lowest_plasma_frequency_eV": 6.71, "highest_plasma_frequency_eV": 7.27, "resistivity_times_mean_free_path_along_best_axis_1e-16_ohm_m2": 9.57, "resistivity_times_mean_free_path_along_worst_axis_1e-16_ohm_m2": 11.5}, "structure": {"cell": {"a": 4.429, "c": 6.339}, "sites": [["Ni", "1a", 0, 0, 0], ["Pt", "1d", 0.5, 0.5, 0.5], ["In", "4i", 0, 0.5, 0.2386]], "relaxed_in": "r²SCAN", "starting_structure": "a calculated one from the Alexandria database"}, "ground_state": {"method": "r²SCAN", "program": "dft", "energy_above_hull_meV_per_atom": 13, "magnetic_order": "none"}, "notes_on_the_results": {"notes": ["The plasma frequency is 7.27 eV in the ab plane and 6.71 along c, with a root mean square of 7.09. On their own k-mesh, these sums have 0.39 states per eV and atom at the Fermi level.", "The resistivity times λ is 9.57 × 10⁻¹⁶ Ω m² in the ab plane and 11.5 along c, with a harmonic mean of 10.1."]}, "run_times": {"this_property": ["r²SCAN single point with band energies, 2 runs (6 atoms, 384 k-points): 12 s (bands at 72 k-points) and 15 s (bands at 168 k-points) on 4 vCPUs (AMD EPYC).", "r²SCAN single point with band energies, 3 runs (6 atoms, 384 k-points): from 7 s (bands at 396 k-points) to 9 s (bands at 320 k-points) on 16 vCPUs (AMD EPYC), summing to 24 s.", "BoltzTraP2, band interpolation and Boltzmann transport, 3 runs (6 atoms, 6 bands): from 10 s (168 irreducible k-points) to 12 s (396 irreducible k-points) on 4 vCPUs (AMD EPYC), summing to 33 s.", "Together these used 10 vCPU-minutes."]}}